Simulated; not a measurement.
{"formula": "Sr6Au2Ga", "space_group": "Fmmm", "property": "optical response and colour of a metal", "method": {"name": "r²SCAN+rVV10", "program": "dft", "known_error": "In our tests on 21 metals, its reflectance near 633 nm missed the measured one by 4 percentage points in the median, but by 19 to 28 in copper, TiN and AuAl₂, and in an earlier test by 38 in VN."}, "notes": ["The spectrum is that of independent particles, without local fields or spin–orbit coupling. The free electrons' damping isn't calculated, but taken as 0.1 eV. The transitions between bands are smeared by 0.1 eV, and their lifetimes, which would smooth peaks and dips, are left out.", "A reflectance is a flat surface's at normal incidence, and the colour is that of its mirror reflection in daylight. They and ε are means over polarisations. The film is free-standing and has that mean ε, and the sunlight is AM1.5G. The sphere is far smaller than the wavelength, and a value for a range is a mean over photon energy. The dip is the lowest clear local minimum from 390 to 750 nm, and its place is only rough.", "r²SCAN+rVV10 puts the filled d bands of Au too high, so any transitions from them begin too low, in a true metal by some tenths of an eV. Local fields would change ε most for light polarised perpendicular to its layers.", "The lowest plasmon is taken as the first energy at which ε₁ rises through zero with an ε₂ under 2, or under 5 if that zero is sharp. The strongest peak of energy loss can lie far higher. Over 8 eV ε₁ often grazes zero, so the plasmon can be many eV wide, and another zero could have counted. Its energy hasn't been tested against measurement."], "structure": {"cell": {"a": 5.474, "b": 14.294, "c": 16.458}, "sites": [["Sr", "8h", 0, 0.37, 0], ["Sr", "16m", 0, 0.1261, 0.1688], ["Au", "8i", 0, 0, 0.3387], ["Ga", "4a", 0, 0, 0]], "relaxed_in": "r²SCAN+rVV10", "starting_structure": "a calculated one from the Alexandria database"}, "values": {"unscreened_plasma_energy_of_free_electrons_eV": 2.84, "least_unscreened_plasma_energy_over_polarisations_eV": 2.36, "polarisation_of_plasmon_and_onset": "along b", "lowest_plasmon_eV": 8.99, "interband_onset_eV": null, "reflectance_percent": {"450 nm": 51, "550 nm": 69, "633 nm": 64, "650 nm": 63}, "permittivity_at_633_nm": {"ε1": -8.6, "ε2": 11}, "dip_in_reflectance": {"wavelength_nm": 690, "reflectance_percent": 61}, "interband_ε2": {"0.5 eV": 82, "0.75 eV": 31, "1 eV": 19, "1.25 eV": 17, "1.5 eV": 15, "2 eV": 10, "3 eV": 3.0, "5 eV": 3.7}, "plasmonic_quality_−ε1/ε2_at_633_nm": 0.76, "colour_CIELAB": {"L*": 86, "a*": -9, "b*": 14, "C*": 17}, "sunlight_absorbed_by_an_opaque_piece_percent": 37, "daylight_through_a_10_nm_film_percent": 48, "width_of_hyperbolic_range_eV": 0.0, "absorption_of_a_small_sphere_in_water_um2_per_um3": {"400 to 700 nm": 51, "700 to 1350 nm": 8.1}, "mean_interband_ε2_from_800_to_2500_nm": 27}, "ground_state": {"method": "r²SCAN+rVV10", "program": "dft", "energy_above_hull_meV_per_atom": 43, "magnetic_order": "none"}, "notes_on_the_results": {"notes": ["The free electrons' plasma energy is 2.84 eV (2.5 along a, 3.5 along b and 2.4 along c). The plasmon is given for light polarised along b, where the crystal conducts best. That polarisation's ε₁ first rises through zero at 2.91 eV, but with an ε₂ of 2.9 that is too damped to count as a plasmon. With such a loss a zero counts only if its width is under a fifth of its energy, and this one's width is 1.18 eV. The lowest zero that is sharp, or has little loss, is the plasmon at 8.99 eV. By axis, the lowest plasmons are: 7.10 eV (a zero at 0.28 eV is too damped) along a, none under 8 eV (a zero at 2.91 eV is too damped) along b and 7.15 eV (a zero at 3.53 eV is too damped) along c.", "Up to 8 eV, the mean ε₂ of the transitions between bands has local peaks of 3.8 at 5.1 eV and 2.7 at 7.5 eV. For light polarised along b, the ε₂ of the transitions between bands is already over 1 at 0.3 eV, the lowest energy that is looked at, so no onset is given. A clear window, in which it stays under 1 just above the plasmon, is looked for only where the plasmon lies under 5 eV.", "At 633 nm, depending on the polarisation, it reflects 65% along a, 62% along b and 66% along c, a contrast of 4 points.", "Between 0.5 and 5 eV, a small sphere of it in water absorbs with its most prominent peak at 2.75 eV, where its cross-section for each volume is 91 μm² per μm³ and ε is −3.4 + 2.6i for the polarisation that absorbs most. The sphere's plasmon needs ε₁ near −3.5 and a small ε₂.", "From 5.20 eV to 5.90 eV, ε₁ is negative for one polarisation and positive for another, and that is the widest of several such stretches. But to count as hyperbolic it has to be larger in size than ε₂ in both, and no such range is 0.05 eV wide. Within that stretch it comes nearest at 5.59 eV, where ε is −0.34 + 3.1i along a, 0.39 + 3.6i along b and −0.33 + 3.1i along c."]}, "run_times": {"this_property": ["r²SCAN+rVV10 single point with independent-particle optics (9 atoms, 192 k-points, 173 bands, k·p interpolation between the k-points): 3.1 min on 4 vCPUs (Intel Xeon)."]}}